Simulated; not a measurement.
{"conductor": "RuAl (CsCl type)", "grain_boundary": "asymmetric 43.2° boundary (5 -8 4)/(-10 -2 1) (Σ35)", "series": ["Asymmetric high-angle grain boundaries in RuAl (CsCl type)", "The asymmetric 43.2° boundary (5 -8 4)/(-10 -2 1) (Σ35) in cubic conductors"], "method_of_the_energies": "Plane-wave PAW DFT in our DFT code, at 0 K, without vibrations or spin–orbit coupling. The periodic cell has 204 atoms, and two boundaries about 15 Å apart, which an inversion makes alike. r²SCAN relaxed its atoms (to 0.015 eV/Å, on a coarser mesh, and without the program's test for saddles) and its third vector. The energies are single points on a mesh of 24 k-points in the whole zone, in a single layer along the normal, with a Gaussian smearing of 0.15 eV extrapolated to none, and with the search for lower electronic states on. Those in PBEsol and RPBE are on r²SCAN's structures, scaled evenly to each method's own bulk volume. The plane waves fade out smoothly around 450 eV in r²SCAN, 450 eV in PBEsol and 450 eV in RPBE. The boundary's energy is the excess over the perfect crystal, on the same k-points in the plane, so that much of their error cancels.", "method_of_the_resistance": "Landauer transmission at zero bias between two semi-infinite perfect crystals, from plane-wave PAW DFT in our DFT code, in r²SCAN, PBEsol and LAK (the meta-GGA of Lebeda, Aschebrock and Kümmel), all on one structure. The junction's potential comes from a slab of 309 atoms, with about 15 Å or more of each crystal, k-points that span 38 Å or more, a Gaussian smearing of 0.1 eV and no search for lower electronic states. Each crystal's potential comes from a bulk run of its own. The plane waves fade out smoothly around 450 eV in r²SCAN, 360 eV in PBEsol and 570 eV in LAK. The conductance per area, G, is averaged over the electrons' energies at 300 K, with the atoms at rest, and is summed over 58 inequivalent k-points in r²SCAN, on a fixed mesh of 14×8. With G₁ and G₂ the perfect crystals' ballistic conductances, the specific resistance is 1/G − (1/G₁ + 1/G₂)/2, a formula that takes the arriving electrons' directions to be randomised. 1 fΩ m² is 10⁻¹⁵ Ω m². The junction is one boundary of the periodic cell, cut midway to the next on each side, and not relaxed again. The program's second, refined self-consistent run was left out.", "structure_found_by": "Learned potentials only proposed the structures. 4 independent searches, and one more from their best, made 19,624 trials on the learned NEP89 and PET-MAD-XS, many with annealing, that varied the grains' slide and the boundary's number of atoms, and exchanged unlike atoms, at the crystal's own composition. The learned PET-MAD ranked the best, and another learned potential annealed the lowest again. r²SCAN relaxed 12 candidates, and this is the lowest that ended soundly, as the relaxation's mesh ranked them. No larger repeat was tried, and the search kept the boundary to a layer about 10 Å thick.", "tests": "These tests began from our usual meshes, which have a single layer of k-points along the normal. We tested one randomly drawn high-angle boundary in each of nine conductors, in r²SCAN. Grains about 1.7 times as thick changed the energy by at most 3%. Outside MoSi2, they changed the resistance by 4% in Cu and by under 2% in the rest. In six, 18 Å of each crystal in place of 11, and a finer sum over k-points, each changed the resistance by under 1%. MoSi2's changed by 7% with a longer slab and by 2% with a finer sum. Searches twice as long, from other seeds, changed the energy by at most 1.9% for eight boundaries in elemental metals and eight in compounds, but two of their resistances by 5 and 9%. For one boundary each in CoAl, RhAl, IrAl, NiSi and NiSi2, 22 Å of each crystal in place of 15 changed the resistance by at most 0.4%, though a crystal's potential had strayed by up to 0.5 eV. On 15 ordered grain boundaries in 11 conductors, 25 Å of each crystal in the slab changed the resistance by at most 0.5%. As a second code, SIESTA with TBtrans repeated 21 of our smaller general boundaries and faults in PBEsol, on the same structures and by the same formula. Of those, 9 had guests, and all were drawn at random. Our DFT code's whole resistance differed from SIESTA's by a median 0.9%, and by at most 19%.", "lab_check": "We found no usable measurement of the resistance of a boundary or fault in such a compound. On elemental metals' clean boundaries this method missed its lab check, as in earlier studies, since real polycrystals resisted up to several times as much. These energies haven't been compared with measurements.", "geometry": {"chosen": "At random, from the boundaries with unlike planes on the two sides that fit a small periodic cell, are turned by over 15° and lie over 10° from a symmetric one, leaving out those near Σ3 to Σ11. It stands for a general boundary, but isn't a draw from a real film's.", "lower grain": {"plane": "(5 -8 4)", "along_x": "[0 -1 -2]"}, "upper grain": {"plane": "(-10 -2 1)", "along_x": "[0 -1 -2]"}, "disorientation_deg": 43.2, "that_smallest_equivalent_rotation's_axis_from_the_boundary's_normal_deg": 38, "sigma": 35, "largest_strain_of_either_grain_in_the_plane_percent": 0.0, "r²SCAN_lattice_constants_A": [2.983, 2.983, 2.983]}, "doubts": ["Some of these results are doubtful; see the notes after them."], "energy_J_m2": {"r²SCAN": 1.72, "PBEsol": 1.71, "RPBE": 1.54}, "resistance": {"r²SCAN": {"specific_resistance_fOhm_m2": 1.5, "conductance_per_fOhm_m2": 0.4444, "perfect_crystal's_ballistic_conductance_per_fOhm_m2": {"lower grain": 1.37, "upper grain": 1.28}, "percent_of_channels_reflected": {"lower grain": 67.6, "upper grain": 65.4}, "percent_that_must_reflect_for_want_of_a_channel_at_the_same_wavevector_of_this_cell": {"lower grain": 9.0, "upper grain": 3.0}, "change_in_the_resistance_on_every_other_k_point_percent": 0.7}, "PBEsol": {"specific_resistance_fOhm_m2": 1.41, "conductance_per_fOhm_m2": 0.4622, "perfect_crystal's_ballistic_conductance_per_fOhm_m2": {"lower grain": 1.37, "upper grain": 1.29}, "percent_of_channels_reflected": {"lower grain": 66.3, "upper grain": 64.2}, "percent_that_must_reflect_for_want_of_a_channel_at_the_same_wavevector_of_this_cell": {"lower grain": 8.0, "upper grain": 3.0}, "change_in_the_resistance_on_every_other_k_point_percent": 0.5}, "LAK": {"specific_resistance_fOhm_m2": 1.6, "conductance_per_fOhm_m2": 0.4251, "perfect_crystal's_ballistic_conductance_per_fOhm_m2": {"lower grain": 1.37, "upper grain": 1.28}, "percent_of_channels_reflected": {"lower grain": 69.1, "upper grain": 66.8}, "percent_that_must_reflect_for_want_of_a_channel_at_the_same_wavevector_of_this_cell": {"lower grain": 9.0, "upper grain": 3.0}, "change_in_the_resistance_on_every_other_k_point_percent": 0.9}}, "its_range_across_methods_as_percent_of_their_mean": 12.4, "resistivity_that_one_such_boundary_across_a_line_every_10_nm_would_add_uOhm_cm": {"r²SCAN": 15.0, "PBEsol": 14.1, "LAK": 16.0}, "resistance_over_that_of_a_wall_that_scatters_every_electron_at_random": {"r²SCAN": 2.0, "PBEsol": 1.9, "LAK": 2.1}, "copper_by_the_same_methods": {"of": "the same boundary", "specific_resistance_fOhm_m2": {"r²SCAN": 0.178, "PBEsol": 0.177, "LAK": 0.183}, "this_one's_over_that": {"r²SCAN": 8.4, "PBEsol": 8.0, "LAK": 8.7}}, "another_form_of_this_boundary": {"about": "In r²SCAN, the highest form on which one of the searches ended, as the relaxation's mesh ranked them.", "energy_J_m2": 1.73, "specific_resistance_fOhm_m2": 1.41}, "the_boundary": {"about": "In r²SCAN, against the perfect crystal with as many atoms. An atom is disturbed if its dozen or so nearest neighbours lie, as a root mean square, over 0.26 Å from their places on either side, where one of the wrong element counts as missing.", "repeat's_area_A2": 91.2, "excess_volume_A3_per_A2": 0.28, "disturbed_atoms_per_nm2": 42.8, "thickness_of_their_layer_A": 6.7, "change_in_pairs_within_2.78_A_per_nm2": {"Al–Al": 11.0, "Al–Ru": -46.1, "Ru–Ru": 16.5}, "shortest_distances_A": {"Al–Al": {"here": 2.59, "in_the_bulk": 2.98}, "Al–Ru": {"here": 2.35, "in_the_bulk": 2.58}, "Ru–Ru": {"here": 2.51, "in_the_bulk": 2.98}}, "roomiest_hole's_distance_to_its_atoms_A": {"here": 2.12, "in_the_bulk": 1.67}}, "structure": {"repeat_in_the_plane_A": [[6.6703, 0.0, 0.0], [0.0, 13.67, 0.0]], "lower_crystal": {"fills_the_heights_below_A": -0.073, "vectors_A": [[-6.6703, 0.0, 0.0], [0.0, -13.67, 0.0], [2.6681, 3.2548, 0.2911]], "atoms_A": [["Ru", 3.335, 0.0, 0.0], ["Al", 1.334, 1.627, 0.146]]}, "atoms_between_A": [["Ru", 3.335, 0.0, 0.0], ["Al", 1.344, 1.683, 0.251], ["Ru", 6.015, 3.288, 0.396], ["Al", 4.014, 4.901, 0.495], ["Ru", 2.01, 6.5, 0.599], ["Al", 0.003, 8.114, 0.679], ["Ru", 4.664, 9.735, 0.804], ["Al", 2.66, 11.346, 0.889], ["Ru", 0.679, 13.026, 1.076], ["Al", 5.341, 1.029, 1.375], ["Ru", 3.347, 2.641, 1.582], ["Al", 1.338, 4.255, 1.715], ["Ru", 6.008, 5.856, 1.805], ["Al", 3.994, 7.469, 1.894], ["Ru", 1.987, 9.095, 1.99], ["Al", 6.662, 10.719, 2.052], ["Ru", 4.663, 12.37, 2.19], ["Al", 2.67, 0.363, 2.476], ["Ru", 0.677, 1.992, 2.728], ["Al", 5.354, 3.625, 2.917], ["Ru", 3.349, 5.202, 3.009], ["Al", 1.348, 6.822, 3.075], ["Ru", 6.007, 8.454, 3.141], ["Al", 3.955, 10.072, 3.267], ["Ru", 1.985, 11.694, 3.337], ["Al", 0.019, 13.346, 3.451], ["Ru", 4.648, 1.394, 3.923], ["Al", 2.658, 2.995, 4.14], ["Al", 5.312, 6.205, 4.252], ["Ru", 0.653, 4.586, 4.288], ["Ru", 3.322, 7.861, 4.38], ["Al", 1.3, 9.42, 4.486], ["Ru", 5.935, 11.056, 4.493], ["Al", 3.964, 12.652, 4.509], ["Ru", 2.079, 0.675, 5.033], ["Al", 0.001, 2.388, 5.2], ["Al", 2.66, 5.63, 5.381], ["Al", 5.256, 8.927, 5.513], ["Ru", 0.632, 7.165, 5.55], ["Al", 1.225, 11.935, 5.601], ["Ru", 4.608, 3.999, 5.653], ["Ru", 5.961, 13.616, 5.831], ["Ru", 3.213, 10.535, 5.955], ["Ru", 4.304, 1.686, 6.597], ["Al", 2.683, 8.158, 6.772], ["Ru", 4.973, 6.865, 6.808], ["Ru", 2.101, 3.256, 6.858], ["Al", 0.01, 4.834, 6.881], ["Al", 5.43, 11.389, 6.893], ["Al", 3.324, 12.988, 6.993], ["Ru", 0.407, 9.566, 7.145], ["Al", 0.939, 0.943, 7.227], ["Al", 3.325, 5.524, 7.97], ["Ru", 1.203, 12.222, 7.977], ["Al", 0.672, 7.189, 8.222], ["Ru", 5.384, 13.57, 8.331], ["Al", 4.905, 8.752, 8.532], ["Ru", 2.809, 1.142, 8.64], ["Ru", 6.604, 2.62, 8.655], ["Ru", 4.207, 3.379, 8.662], ["Al", 2.218, 10.004, 8.856], ["Ru", 1.37, 4.825, 9.173], ["Al", 6.134, 11.152, 9.39], ["Ru", 5.461, 6.14, 9.41], ["Ru", 2.846, 7.557, 9.5], ["Al", 3.432, 12.453, 9.6], ["Al", 0.741, 0.158, 9.898], ["Ru", 0.168, 8.859, 10.09], ["Al", 4.792, 1.399, 10.237], ["Al", 2.09, 2.738, 10.386], ["Ru", 4.13, 10.157, 10.501], ["Al", 6.081, 4.023, 10.67], ["Al", 3.43, 5.294, 10.773], ["Ru", 1.485, 11.479, 10.826], ["Al", 0.803, 6.595, 11.065], ["Ru", 5.437, 12.782, 11.153], ["Al", 4.796, 7.834, 11.326], ["Ru", 2.762, 0.445, 11.42], ["Ru", 0.111, 1.774, 11.689], ["Al", 2.112, 9.158, 11.708], ["Ru", 4.096, 3.071, 11.936], ["Al", 6.15, 10.491, 12.098], ["Ru", 1.455, 4.372, 12.185], ["Al", 3.453, 11.824, 12.431], ["Ru", 5.432, 5.651, 12.453], ["Ru", 2.784, 6.931, 12.701], ["Al", 0.78, 13.125, 12.706], ["Al", 4.782, 0.768, 13.002], ["Ru", 0.105, 8.212, 13.016], ["Al", 2.112, 2.078, 13.27], ["Ru", 4.114, 9.513, 13.339], ["Al", 6.116, 3.383, 13.537], ["Ru", 1.458, 10.831, 13.69], ["Al", 3.447, 4.68, 13.809], ["Ru", 5.462, 12.144, 14.01], ["Al", 0.774, 5.962, 14.067], ["Ru", 2.782, 13.452, 14.304], ["Al", 4.772, 7.252, 14.353], ["Ru", 0.118, 1.084, 14.576], ["Al", 2.105, 8.549, 14.636], ["Ru", 4.112, 2.391, 14.843], ["Al", 6.103, 9.865, 14.96], ["Ru", 1.446, 3.688, 15.122]], "upper_crystal": {"fills_the_heights_above_A": 15.194, "vectors_A": [[-6.6703, 0.0, 0.0], [0.0, -13.67, 0.0], [-2.6681, 1.3019, 0.2911]], "atoms_A": [["Ru", 1.446, 3.688, 15.122], ["Al", -0.555, 3.362, 13.52]]}}, "notes_on_the_results": {"doubts": ["In r²SCAN another form, within 0.01 J/m² of this one, resists 6% less."]}, "run_times": ["r²SCAN relaxation of the bulk, in our DFT code (2 atoms): 8 s on 16 vCPUs (AMD EPYC).", "search for the boundary's low forms, on the learned potentials NEP89, PET-MAD-XS and PET-MAD, 5 runs: 5,442 to 5,489 s each on 32 vCPUs (AMD EPYC, Intel Xeon).", "anneals by molecular dynamics, and relaxations with a learned potential, and not DFT, 3 runs (204 to 210 atoms): 296 to 354 s each on one shared H100.", "r²SCAN relaxation of a form of the boundary, in our DFT code, 12 runs (204 to 212 atoms): 11 to 15 s each on one H100.", "r²SCAN single points of the grains' perfect crystals, in our DFT code, 2 runs (2 atoms): 6 to 12 s each on one H100.", "r²SCAN single point of the bicrystal, in our DFT code, 2 runs (204 to 206 atoms): 60 to 121 s each on one H100.", "PBEsol relaxation of the bulk, in our DFT code (2 atoms): 6 s on 16 vCPUs (AMD EPYC).", "PBEsol single point of the bicrystal, in our DFT code (204 atoms): 35 s on one H100.", "PBEsol single points of the grains' perfect crystals, in our DFT code (2 atoms): 12 s on one H100.", "RPBE relaxation of the bulk, in our DFT code (2 atoms): 6 s on 16 vCPUs (AMD EPYC).", "RPBE single point of the bicrystal, in our DFT code (204 atoms): 36 s on one H100.", "RPBE single points of the grains' perfect crystals, in our DFT code (2 atoms): 12 s on one H100.", "r²SCAN transmission in our DFT code, 2 runs (309 to 310 atoms): 168 to 171 s each on one H100.", "PBEsol transmission in our DFT code (309 atoms): 139 s on one H100.", "LAK transmission in our DFT code (309 atoms): 227 s on one H100."]}